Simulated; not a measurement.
{"formula": "Sr2V3O8(OH)", "space_group": "P2_1/m", "property": "phonon spectrum", "method": {"name": "harmonic phonons by finite displacements in r²SCAN+U", "program": "Our DFT code for the forces and phonopy 4.13 for the interpolation, with our own scripts for the force constants and sums", "known_error": "In our tests of r²SCAN, 11 of 136 crystals with a measured structure had an imaginary mode, and in 7 crystals whose lowest mode was at 20i to 73i cm⁻¹, VASP's lay within 9 cm⁻¹ of it."}, "notes": ["The force constants are from frozen waves at 8 distinct wavevectors, on a superlattice that is at least 12 Å across.", "The LO–TO splitting is from Born charges and ε∞ found by perturbation theory in our DFT code with PBEsol+U, on the crystal as relaxed in PBEsol+U, with a U of 2.4 eV on V, so the longitudinal modes and the highest frequency are less sure than the rest.", "The optical frequencies at Γ are without the shift of the longitudinal modes.", "The zone's boundary is listed only where a wave doubles the cell.", "The dispersion's lines are in the reciprocal axes of the conventional cell, and run from Γ up to the wave that doubles the primitive cell. A point with * is interpolated, which is least sure for the lowest branches, and can make a real mode imaginary. At ζ = 0 the longitudinal modes have their shift for that direction.", "A negative frequency is an imaginary one.", "Wavevectors q are in the reciprocal axes of the conventional cell.", "The remaining notes are on the crystal's structure and ground state.", "In our tests on oxides, the gap in r²SCAN with a U missed measured ones by 0.5 eV on average, and was about as often too wide as too narrow.", "r²SCAN+U can choose the wrong magnetic order, or give one to a crystal that really has none."], "caution": "Some of these results are doubtful; see the notes after them.", "values": {"has_imaginary_modes": true, "most_imaginary_frequency_cm-1": -26, "most_imaginary_at": "Γ", "highest_frequency_cm-1": 3170, "optical_frequencies_at_gamma_cm-1": [-26, 56, 72, 83, 87, 92, 93, 100, 106, 107, 122, 125, 131, 135, 146, 152, 156, 156, 157, 159, 169, 171, 173, 187, 188, 193, 195, 207, 219, 228, 234, 236, 240, 244, 258, 266, 269, 274, 287, 304, 320, 322, 340, 343, 344, 352, 359, 366, 371, 371, 387, 394, 399, 412, 418, 423, 424, 430, 442, 465, 471, 488, 496, 517, 569, 718, 722, 737, 758, 769, 819, 828, 837, 850, 862, 878, 887, 900, 906, 919, 923, 964, 981, 1065, 1076, 3124, 3130], "highest_longitudinal_frequency_at_gamma_cm-1": 3170, "frequencies_at_zone_boundary_cm-1": {"q = (0, 0, 1/2)": [-14, 53, 54, 56, 56, 58, 78, 82, 105, 107, 115, 120, 120, 123, 124, 129, 138, 142, 145, 146, 157, 161, 163, 167, 172, 177, 184, 190, 192, 194, 201, 209, 210, 228, 239, 241, 247, 257, 266, 271, 280, 286, 311, 326, 329, 343, 346, 351, 355, 362, 365, 374, 375, 382, 386, 397, 415, 416, 420, 427, 428, 446, 476, 482, 492, 508, 510, 568, 721, 734, 747, 757, 785, 824, 830, 835, 868, 870, 875, 890, 900, 905, 940, 943, 967, 992, 1064, 1077, 3128, 3130], "q = (1/2, 0, 0)": [41, 62, 69, 71, 77, 78, 82, 86, 86, 101, 103, 110, 117, 127, 130, 131, 134, 135, 141, 148, 163, 164, 165, 165, 166, 177, 183, 186, 188, 190, 204, 218, 224, 232, 232, 238, 244, 259, 261, 265, 277, 297, 322, 325, 328, 335, 343, 351, 352, 364, 368, 371, 376, 381, 387, 396, 408, 416, 428, 428, 429, 444, 465, 476, 493, 499, 516, 574, 718, 743, 758, 765, 769, 824, 828, 837, 850, 859, 880, 892, 906, 917, 927, 948, 963, 985, 1065, 1076, 3133, 3152], "q = (1/2, 1/2, 0)": [44, 44, 73, 73, 77, 77, 96, 96, 98, 98, 115, 115, 123, 123, 134, 134, 142, 142, 148, 148, 159, 159, 173, 173, 177, 177, 187, 187, 199, 199, 201, 201, 214, 214, 238, 238, 256, 256, 271, 271, 287, 287, 310, 310, 337, 337, 340, 340, 360, 360, 367, 367, 378, 378, 401, 401, 411, 411, 417, 417, 438, 438, 473, 473, 498, 498, 531, 531, 722, 722, 769, 769, 803, 803, 834, 834, 857, 857, 888, 888, 914, 914, 927, 927, 970, 970, 1074, 1074, 3134, 3134], "q = (1/2, 0, 1/2)": [48, 51, 63, 71, 73, 80, 85, 91, 93, 97, 105, 107, 109, 120, 128, 128, 133, 139, 143, 146, 154, 158, 162, 168, 172, 176, 186, 190, 191, 198, 213, 220, 228, 231, 232, 237, 243, 252, 252, 268, 279, 286, 311, 313, 336, 337, 349, 353, 355, 361, 370, 375, 377, 384, 387, 391, 403, 413, 421, 430, 434, 445, 477, 482, 497, 509, 522, 574, 721, 733, 736, 757, 793, 828, 830, 835, 843, 857, 880, 889, 905, 909, 922, 966, 978, 979, 1065, 1076, 3133, 3156], "q = (0, 1/2, 1/2)": [58, 58, 64, 64, 73, 73, 91, 91, 97, 97, 103, 103, 117, 117, 128, 128, 139, 139, 154, 154, 166, 166, 168, 168, 181, 181, 190, 190, 193, 193, 199, 199, 224, 224, 244, 244, 261, 261, 269, 269, 286, 286, 303, 303, 329, 329, 340, 340, 355, 355, 369, 369, 382, 382, 404, 404, 413, 413, 420, 420, 433, 433, 474, 474, 518, 518, 538, 538, 723, 723, 752, 752, 799, 799, 833, 833, 867, 867, 880, 880, 906, 906, 936, 936, 969, 969, 1074, 1074, 3126, 3126], "q = (0, 1/2, 0)": [61, 61, 72, 72, 83, 83, 97, 97, 105, 105, 112, 112, 117, 117, 126, 126, 142, 142, 148, 148, 159, 159, 164, 164, 175, 175, 184, 184, 195, 195, 198, 198, 217, 217, 244, 244, 257, 257, 262, 262, 299, 299, 311, 311, 334, 334, 346, 346, 357, 357, 371, 371, 376, 376, 401, 401, 407, 407, 421, 421, 435, 435, 473, 473, 504, 504, 533, 533, 723, 723, 765, 765, 798, 798, 843, 843, 870, 870, 887, 887, 905, 905, 917, 917, 970, 970, 1075, 1075, 3125, 3125], "q = (1/2, 1/2, 1/2)": [66, 66, 76, 76, 84, 84, 88, 88, 101, 101, 112, 112, 126, 126, 135, 135, 142, 142, 153, 153, 158, 158, 163, 163, 180, 180, 189, 189, 192, 192, 198, 198, 215, 215, 239, 239, 247, 247, 266, 266, 298, 298, 316, 316, 337, 337, 341, 341, 360, 360, 364, 364, 375, 375, 403, 403, 408, 408, 415, 415, 434, 434, 475, 475, 511, 511, 530, 530, 724, 724, 757, 757, 808, 808, 834, 834, 861, 861, 882, 882, 911, 911, 933, 933, 970, 970, 1074, 1074, 3135, 3135]}, "dispersion_cm-1": {"(ζ, 0, 0)": {"ζ = 0": [-26, 0, 0, 0, 56, 72, 83, 87, 92, 93, 100, 106, 115, 122, 131, 135, 143, 146, 152, 156, 157, 158, 164, 169, 171, 174, 187, 188, 193, 195, 207, 219, 228, 234, 236, 244, 246, 258, 266, 269, 276, 287, 308, 320, 337, 342, 343, 344, 353, 359, 366, 371, 373, 389, 394, 399, 412, 418, 423, 424, 430, 442, 465, 471, 488, 497, 517, 572, 718, 737, 758, 768, 776, 819, 828, 837, 854, 862, 878, 897, 900, 919, 923, 941, 964, 985, 1065, 1076, 3130, 3153], "ζ = 1/4*": [20, 40, 45, 55, 65, 77, 79, 86, 90, 97, 101, 107, 119, 124, 129, 131, 134, 142, 148, 150, 161, 162, 164, 170, 173, 177, 183, 186, 193, 198, 199, 220, 225, 230, 231, 246, 247, 258, 262, 270, 273, 295, 311, 320, 335, 339, 343, 348, 353, 362, 369, 371, 374, 385, 389, 401, 408, 418, 425, 426, 429, 443, 465, 474, 490, 499, 516, 573, 719, 740, 758, 768, 771, 822, 828, 837, 852, 860, 879, 893, 905, 918, 925, 944, 964, 985, 1065, 1076, 3131, 3153], "ζ = 1/2": [41, 62, 69, 71, 77, 78, 82, 86, 86, 101, 103, 110, 117, 127, 130, 131, 134, 135, 141, 148, 163, 164, 165, 165, 166, 177, 183, 186, 188, 190, 204, 218, 224, 232, 232, 238, 244, 259, 261, 265, 277, 297, 322, 325, 328, 335, 343, 351, 352, 364, 368, 371, 376, 381, 387, 396, 408, 416, 428, 428, 429, 444, 465, 476, 493, 499, 516, 574, 718, 743, 758, 765, 769, 824, 828, 837, 850, 859, 880, 892, 906, 917, 927, 948, 963, 985, 1065, 1076, 3133, 3152]}, "(0, ζ, 0)": {"ζ = 0": [-26, 0, 0, 0, 56, 72, 87, 92, 93, 94, 106, 107, 117, 122, 125, 133, 135, 146, 153, 156, 156, 157, 159, 169, 171, 173, 188, 193, 195, 195, 207, 219, 230, 236, 240, 244, 246, 265, 267, 269, 274, 287, 304, 320, 322, 340, 344, 344, 353, 359, 366, 371, 371, 387, 394, 399, 412, 418, 423, 424, 430, 461, 471, 481, 488, 496, 517, 569, 722, 737, 749, 758, 769, 819, 837, 850, 862, 878, 887, 891, 900, 906, 919, 923, 964, 981, 1065, 1080, 3124, 3130], "ζ = 1/4*": [37, 43, 44, 59, 67, 86, 86, 93, 95, 103, 104, 111, 120, 124, 125, 132, 136, 145, 149, 151, 154, 160, 161, 169, 172, 176, 176, 188, 191, 198, 206, 210, 218, 234, 240, 243, 253, 260, 262, 272, 278, 296, 310, 319, 328, 332, 346, 350, 351, 361, 363, 371, 373, 383, 395, 400, 407, 419, 422, 424, 429, 449, 465, 487, 491, 507, 513, 558, 720, 731, 757, 765, 776, 815, 836, 856, 859, 876, 887, 890, 902, 906, 917, 920, 965, 977, 1068, 1079, 3124, 3128], "ζ = 1/2": [61, 61, 72, 72, 83, 83, 97, 97, 105, 105, 112, 112, 117, 117, 126, 126, 142, 142, 148, 148, 159, 159, 164, 164, 175, 175, 184, 184, 195, 195, 198, 198, 217, 217, 244, 244, 257, 257, 262, 262, 299, 299, 311, 311, 334, 334, 346, 346, 357, 357, 371, 371, 376, 376, 401, 401, 407, 407, 421, 421, 435, 435, 473, 473, 504, 504, 533, 533, 723, 723, 765, 765, 798, 798, 843, 843, 870, 870, 887, 887, 905, 905, 917, 917, 970, 970, 1075, 1075, 3125, 3125]}, "(0, 0, ζ)": {"ζ = 0": [-26, 0, 0, 0, 56, 73, 83, 87, 92, 93, 100, 106, 114, 122, 131, 132, 135, 146, 152, 156, 156, 157, 165, 169, 171, 187, 188, 193, 193, 201, 207, 223, 228, 234, 236, 240, 244, 258, 266, 269, 276, 287, 308, 320, 329, 343, 344, 346, 353, 359, 366, 371, 375, 393, 394, 399, 412, 418, 424, 424, 430, 442, 465, 471, 488, 517, 517, 569, 718, 733, 737, 758, 798, 819, 828, 837, 862, 872, 878, 895, 900, 906, 923, 952, 964, 989, 1065, 1076, 3128, 3130], "ζ = 1/4*": [-20, 32, 32, 55, 66, 69, 73, 84, 90, 95, 100, 109, 120, 124, 126, 134, 140, 146, 150, 155, 158, 158, 163, 169, 176, 178, 185, 188, 194, 198, 205, 213, 222, 228, 239, 242, 245, 257, 268, 271, 279, 285, 309, 321, 330, 342, 346, 351, 355, 357, 366, 372, 377, 387, 391, 398, 413, 419, 422, 425, 429, 445, 470, 477, 489, 513, 514, 569, 720, 733, 742, 758, 792, 822, 829, 836, 864, 871, 877, 892, 900, 906, 930, 949, 966, 991, 1064, 1077, 3127, 3131], "ζ = 1/2": [-14, 53, 54, 56, 56, 58, 78, 82, 105, 107, 115, 120, 120, 123, 124, 129, 138, 142, 145, 146, 157, 161, 163, 167, 172, 177, 184, 190, 192, 194, 201, 209, 210, 228, 239, 241, 247, 257, 266, 271, 280, 286, 311, 326, 329, 343, 346, 351, 355, 362, 365, 374, 375, 382, 386, 397, 415, 416, 420, 427, 428, 446, 476, 482, 492, 508, 510, 568, 721, 734, 747, 757, 785, 824, 830, 835, 868, 870, 875, 890, 900, 905, 940, 943, 967, 992, 1064, 1077, 3128, 3130]}}, "density_of_states": {"bin_width_cm-1": 200, "percent_of_modes": [34, 28, 14, 5, 15, 2, 0, 0, 0, 0, 0, 0, 0, 0, 0, 2], "percent_imaginary": "<0.1"}, "mean_frequency_cm-1": null, "zero_point_energy_meV_per_atom": null, "vibrational_entropy_J_per_K_mol_atoms": null, "isochoric_heat_capacity_J_per_K_mol_atoms": null}, "structure": {"cell": {"a": 7.611, "b": 6.116, "c": 8.773, "beta": 111.88}, "sites": [["Sr", "2e", 0.2628, 0.25, 0.7514], ["Sr", "2e", 0.6712, 0.25, 0.5902], ["V", "2a", 0, 0, 0], ["V", "2e", 0.0393, 0.25, 0.3407], ["V", "2e", 0.4434, 0.25, 0.1761], ["O", "2e", 0.1953, 0.25, 0.0575], ["O", "2e", 0.2705, 0.25, 0.4553], ["O", "2e", 0.5471, 0.25, 0.0375], ["O", "2e", 0.8183, 0.25, 0.9205], ["O", "2e", 0.9247, 0.25, 0.4701], ["O", "4f", 0.0144, 0.5117, 0.7801], ["O", "4f", 0.4889, 0.527, 0.7003], ["H", "2e", 0.7135, 0.25, 0.9621]], "relaxed_in": "r²SCAN+U (U = 1 eV on V)", "starting_structure": "a measured one from the Crystallography Open Database"}, "ground_state": {"method": "r²SCAN+U", "program": "our DFT code", "energy_above_hull_meV_per_atom": 0, "magnetic_order": "antiferromagnetic"}, "notes_on_the_results": {"notes": ["There are imaginary modes at 2 of the 8 wavevectors that were calculated. The lowest calculated mode is 26i cm⁻¹ at Γ. It has 50% of its kinetic energy on O and 46% on Sr. O moves furthest. So the crystal would distort at 0 K, unless zero-point motion prevents it. Heat can make such a structure stable, which harmonic phonons can't show.", "The sums over the modes don't count as values, since they need every mode to be real. With every imaginary mode taken as a real one of the same size, the sums over the zone give a mean frequency of 457 cm⁻¹, a zero-point energy of 84.9 meV per atom, and at 298 K an entropy of 20.1 and a heat capacity of 17.8 J/(K·mol of atoms). The lowest gap in the spectrum runs from 574 to 718 cm⁻¹.", "The forces are those of its calculated antiferromagnetic order at 0 K."]}, "run_times": {"this_property": ["Our DFT code, r²SCAN+U single point, 238 runs (spin-polarised): from 41 s (30 atoms, 64 k-points) to 3.2 min (60 atoms, 32 k-points) on 16 vCPUs, summing to 7.5 h.", "Our DFT code, PBEsol+U single point, 3 runs (30 atoms, spin-polarised): from 10 s (24 k-points) to 41 s (120 k-points) on 16 vCPUs (AMD EPYC), summing to 62 s.", "Our DFT code, PBEsol+U search for the lowest filling of the orbitals (30 atoms, 8 k-points, spin-polarised, light settings): 2.0 min on 4 vCPUs (AMD EPYC).", "Our DFT code, PBEsol+U relaxation (30 atoms, 24 k-points, spin-polarised, 7 steps): 23 s on 16 vCPUs (AMD EPYC).", "Our DFT code, PBEsol+U single point with band energies, 2 runs (30 atoms, 120 k-points, spin-polarised): 46 s (bands at 42 k-points) and 58 s (bands at 110 k-points) on 16 vCPUs (AMD EPYC).", "Our DFT code, PBEsol+U DFPT permittivity and Born charges with their ground state (30 atoms, 48 k-points, further k-points of its own for the field's response, spin-polarised): 2.4 min on 16 vCPUs (AMD EPYC).", "phonopy, phonon spectrum and thermal properties from given force constants (30 atoms): 10 s on 4 vCPUs (AMD EPYC).", "phonopy, phonon density of states from given force constants (30 atoms): 4 s on 4 vCPUs (AMD EPYC).", "phonopy, phonon dispersion from given force constants (30 atoms): 2 s on 4 vCPUs (AMD EPYC).", "Together these used 122 vCPU-hours."]}}